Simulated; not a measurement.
{"title": "The residual resistivity of RuSi (CsCl type) with a long-range order of 0.51", "composition, at.%": {"Si": 50.0, "Ru": 50.0}, "the perfect crystal": "RuSi (CsCl type), Pm-3m (221)", "series": ["The residual resistivity of RuSi (CsCl type) as it loses its order", "The residual resistivity of silicides with a long-range order of about 0.5"], "method": "The Kubo–Greenwood formula, summed by our own script on the levels and velocities of plane-wave PAW DFT in VASP 6.6.1, in r²SCAN, PBEsol and LDA, all on structures that PBEsol relaxed at 400 eV on 2×2×2 k-points. Each method has one self-consistent run on each cell, on 8 other inequivalent k-points, at 400 eV, with a Gaussian smearing of 0.1 eV and the PBE PAW datasets Si and Ru. The runs have no spin, and no moments were tried. A periodic cell conducts perfectly by itself, so each one's conductivity, as a mean over directions, was summed with an added scattering rate η of 0.1 to 0.5 eV (a Lorentzian's half width), and fitted to 1/(ρ + aη) + cη. The result is the cells' mean ρ, and the extrapolation is our own. The atoms are at rest, so it leaves out phonons, as well as grain boundaries, surfaces, spin–orbit coupling and localisation beyond the cell.", "structures found by": "Three supercells of different shapes each had 106 Si and 106 Ru sites. In each, 26 random atoms of each element swapped places. The long-range order is 1 less the shares of each element's sites that hold the other, so that 0 is random. Each cell was shaken and relaxed on the learned potential PET-MAD, and PBEsol then relaxed its atoms and its cell. The disorder is frozen in, and wasn't annealed. We didn't calculate whether the crystal would hold so much, or would hold it in this form, so a real film may instead have other defects, clusters or a second phase.", "our tests": "We compared about 680 of our results with about 3 defects for each 100 sites, in PBEsol, with the dilute limit by another method and program, which they needn't match exactly. In hosts with ample carriers, about 530 defects with no spin gave a median of 0.99 times that limit, with four fifths between 0.78 and 1.22 times, and all between 0.3 and 2.5. Another 70 weak scatterers, whose limit is under 5 µΩ·cm, gave 0.8 to 2.3 times, and 34 that were run with spin 0.2 to 1.9. In semimetals and other hosts with few carriers, 46 gave 0.1 to 3.3 times. That leaves out the cases that we call unresolved and ten whose guests lay in another place, and no larger amount was compared. The functionals share these errors, so their spread is no bound on them.", "lab check": "This method narrowly passed its lab check on crystals. r²SCAN (or PBEsol, for three with moments) was off by a factor of 1.32 on average, where our limit for passing is 1.35, against the measured residual resistivities of 21 crystals with 2 to 26% of vacancies or solutes. It gave 0.6 to 1.3 times the measured value, but 3.5 times for one nitride whose perfect crystal is unstable. It put in the right order all ten pairs that differ only in amount, and whose measured values differ by over 20%. None had interstitials or exchanged atoms, and none was of NiAl, TiN, Ru, Mo, Rh or Ir.", "doubts": ["Some of these results are doubtful; see the notes after them."], "results": {"r²SCAN": {"the residual resistivity, in µΩ·cm": 342, "the same from each cell alone, µΩ·cm": [391, 320, 316], "the same from η of 0.2 to 0.6 eV, µΩ·cm": 332, "the same for the perfect crystal, which should give zero, µΩ·cm": 2.0, "states at the Fermi level, per eV and atom": 0.4, "the perfect crystal's states there": 0.12, "energy over the perfect crystal, eV per atom": 0.318}, "PBEsol": {"the residual resistivity, in µΩ·cm": 316, "the same from each cell alone, µΩ·cm": [356, 297, 295], "the same from η of 0.2 to 0.6 eV, µΩ·cm": 306, "the same for the perfect crystal, which should give zero, µΩ·cm": 1.7, "states at the Fermi level, per eV and atom": 0.44, "the perfect crystal's states there": 0.14, "energy over the perfect crystal, eV per atom": 0.329}, "LDA": {"the residual resistivity, in µΩ·cm": 311, "the same from each cell alone, µΩ·cm": [349, 292, 290], "the same from η of 0.2 to 0.6 eV, µΩ·cm": 301, "the same for the perfect crystal, which should give zero, µΩ·cm": 1.7, "states at the Fermi level, per eV and atom": 0.45, "the perfect crystal's states there": 0.14, "energy over the perfect crystal, eV per atom": 0.327}}, "the methods' range, as % of their mean": 10, "each element's rough share of the states at the Fermi level within the atoms' spheres, in r²SCAN, %": {"Si": 6, "Ru": 94}, "the relaxed cells, in PBEsol": {"density, g/cm³": 8.07, "the perfect crystal's density, g/cm³": 8.67, "swelling over the perfect crystal with as many sites, % by volume (unsure by 0.5 points or more)": 7.4, "the largest principal strain of any cell against the perfect crystal, at equal volumes, % (unsure by up to 2 points)": 4.5, "rms move of the atoms from their sites, Å": 0.62, "shortest and typical distance from an atom of the first element to the nearest of the second, Å": {"Ru–Ru": [2.47, 2.75], "Ru–Si": [2.24, 2.36], "Si–Si": [2.31, 2.54]}}, "the first cell": {"vectors, Å": [[-0.182, -12.027, 5.781], [3.15, -6.215, -12.058], [14.812, 3.164, 2.752]], "atoms, Å": [["Si", 4.59, -11.71, -8.22], ["Si", 4.41, -16.52, -4.51], ["Si", 4.44, -13.48, -5.0], ["Si", 4.05, -13.68, -1.6], ["Si", 4.48, -10.48, -4.44], ["Si", 3.99, -10.77, -1.47], ["Si", 4.08, -11.28, 1.1], ["Si", 3.58, -10.06, 4.24], ["Si", 4.56, -6.88, -7.55], ["Si", 4.31, -6.86, -4.3], ["Si", 3.75, -9.54, -7.36], ["Si", 4.64, -7.36, -1.97], ["Si", 4.57, -7.84, 1.78], ["Si", 3.28, -8.76, -0.15], ["Si", 4.2, -7.65, 4.52], ["Si", 4.55, -4.3, 1.01], ["Si", 6.81, -9.95, -7.49], ["Si", 4.24, -1.57, 1.16], ["Si", 6.92, -4.62, -9.65], ["Si", 7.21, -13.23, -4.59], ["Si", 7.5, -13.81, -1.33], ["Si", 6.98, -10.77, -4.46], ["Si", 7.41, -10.24, -2.06], ["Si", 5.69, -12.06, -2.86], ["Si", 7.74, -10.95, 1.04], ["Si", 6.7, -10.91, 4.08], ["Si", 7.35, -7.25, -4.87], ["Si", 5.43, -8.46, -6.01], ["Si", 7.48, -7.4, 0.9], ["Si", 5.96, -9.24, -0.13], ["Si", 7.3, -7.9, 4.27], ["Si", 10.04, -13.85, -5.31], ["Si", 7.4, -4.32, -4.76], ["Si", 8.28, -5.12, -1.79], ["Si", 8.01, -4.22, 1.52], ["Si", 6.09, -6.05, -0.49], ["Si", 7.66, -3.69, 4.0], ["Si", 6.4, -5.55, 2.84], ["Si", 7.33, -1.11, 1.2], ["Si", 6.49, -3.23, -0.27], ["Si", 10.2, -4.63, -10.55], ["Si", 5.36, 0.25, 0.0], ["Si", 10.89, -13.27, -1.72], ["Si", 10.25, -10.53, -4.94], ["Si", 8.5, -11.48, -6.94], ["Si", 10.32, -10.49, -2.57], ["Si", 9.06, -12.75, -3.21], ["Si", 10.29, -10.24, 4.47], ["Si", 10.61, -7.82, -4.9], ["Si", 8.79, -8.94, -6.51], ["Si", 10.08, -7.17, -1.71], ["Si", 10.56, -7.72, 1.42], ["Si", 9.32, -9.28, -0.72], ["Si", 8.84, -8.97, 2.72], ["Si", 8.91, -9.09, 6.28], ["Si", 10.23, -4.45, -7.81], ["Si", 10.95, -4.72, -4.36], ["Si", 8.98, -6.26, -6.41], ["Si", 10.2, -5.1, 0.86], ["Si", 10.02, -12.88, 1.44], ["Si", 9.42, -3.1, -5.74], ["Si", 9.65, -1.56, -1.85], ["Si", 10.23, -0.91, 0.99], ["Si", 13.27, -7.99, -7.46], ["Si", 12.99, -11.97, -5.75], ["Si", 12.73, -11.32, -1.98], ["Si", 12.56, -10.14, 1.19], ["Si", 13.52, -10.51, 3.73], ["Si", 13.86, -7.08, -4.84], ["Si", 12.14, -9.45, -5.88], ["Si", 13.72, -7.46, -1.53], ["Si", 13.21, -9.18, -3.42], ["Si", 13.47, -7.15, 1.43], ["Si", 13.51, -6.98, 3.93], ["Si", 11.81, -8.46, 5.65], ["Si", 13.18, -4.22, -8.16], ["Si", 13.43, -4.36, -4.66], ["Si", 13.25, -4.46, -1.96], ["Si", 12.51, -4.34, 0.32], ["Si", 16.45, -11.04, -4.8], ["Si", 13.55, -1.59, -4.84], ["Si", 13.38, -1.48, -1.97], ["Si", 13.06, -1.87, 1.45], ["Si", 15.83, -7.76, -7.19], ["Si", 12.47, -4.12, 4.06], ["Si", 13.41, 1.76, 1.37], ["Si", 12.14, 0.12, -0.27], ["Si", 17.32, -4.79, -7.24], ["Si", 15.86, -13.69, -2.15], ["Si", 16.47, -10.83, -2.27], ["Si", 16.11, -10.79, 0.91], ["Si", 2.02, -10.06, -4.91], ["Si", 15.98, -7.73, 0.44], ["Si", 14.34, -9.67, -0.62], ["Si", 1.26, -11.26, 1.49], ["Si", 0.85, -11.1, 4.29], ["Si", 16.4, -4.45, -4.62], ["Si", 14.87, -5.47, -6.67], ["Si", 16.27, -4.38, -1.68], ["Si", 1.4, -7.45, -1.31], ["Si", 16.29, -1.43, -4.78], ["Si", 1.48, -4.47, -4.51], ["Si", 0.95, -4.62, -1.65], ["Si", 2.18, -5.25, 1.49], ["Si", 14.63, -2.44, 3.46], ["Si", 1.51, -1.89, 0.95], ["Ru", 17.31, -9.5, -6.35], ["Ru", 3.35, -6.12, -11.4], ["Ru", 3.43, -15.23, -6.31], ["Ru", 2.9, -14.99, -3.32], ["Ru", 3.36, -11.63, -6.17], ["Ru", 3.03, -12.01, -3.35], ["Ru", 2.44, -12.31, -0.53], ["Ru", 2.96, -12.1, 3.1], ["Ru", 3.59, -10.05, -9.73], ["Ru", 2.93, -9.06, -2.83], ["Ru", 2.74, -9.47, 2.06], ["Ru", 4.95, -4.5, -7.89], ["Ru", 2.86, -5.93, -8.78], ["Ru", 4.4, -4.3, -4.13], ["Ru", 2.76, -6.06, -5.86], ["Ru", 4.78, -4.34, -1.48], ["Ru", 2.61, -6.1, -2.85], ["Ru", 3.64, -6.37, -0.04], ["Ru", 4.02, -5.87, 2.96], ["Ru", 3.92, -13.8, 1.49], ["Ru", 2.97, -3.19, -6.18], ["Ru", 4.45, -1.74, -1.3], ["Ru", 2.61, -3.26, -2.76], ["Ru", 2.5, -3.61, -0.23], ["Ru", 2.72, -11.72, 5.68], ["Ru", 6.13, -15.08, -5.7], ["Ru", 5.84, -14.37, -3.01], ["Ru", 6.28, -12.02, -6.38], ["Ru", 6.07, -11.61, -0.54], ["Ru", 5.85, -12.23, 2.31], ["Ru", 7.12, -7.57, -7.42], ["Ru", 6.28, -9.34, -9.61], ["Ru", 7.59, -7.88, -1.5], ["Ru", 5.78, -8.64, -3.69], ["Ru", 6.48, -9.23, 2.32], ["Ru", 5.67, -9.3, 5.33], ["Ru", 7.87, -4.34, -7.23], ["Ru", 5.7, -6.6, -9.58], ["Ru", 5.72, -5.72, -5.83], ["Ru", 6.39, -5.79, -3.08], ["Ru", 7.78, -13.4, 1.01], ["Ru", 5.8, -2.89, -5.94], ["Ru", 7.12, -1.2, -1.2], ["Ru", 6.22, -2.82, -3.17], ["Ru", 10.7, -7.68, -7.32], ["Ru", 6.1, -2.95, 2.3], ["Ru", 8.52, -15.08, -3.86], ["Ru", 10.19, -10.09, 1.2], ["Ru", 8.97, -11.81, -1.0], ["Ru", 8.75, -11.53, 3.08], ["Ru", 8.61, -9.14, -4.0], ["Ru", 9.74, -7.68, 4.55], ["Ru", 13.62, -13.96, -4.61], ["Ru", 8.72, -6.24, -9.51], ["Ru", 10.9, -4.64, -1.84], ["Ru", 9.21, -6.25, -3.76], ["Ru", 11.3, -3.27, 2.13], ["Ru", 9.96, -4.31, 4.31], ["Ru", 8.76, -6.26, 2.48], ["Ru", 9.07, -3.41, -3.34], ["Ru", 8.97, -3.39, -0.4], ["Ru", 8.96, -2.27, 2.5], ["Ru", 10.94, 1.5, 1.23], ["Ru", 8.65, 0.67, 0.03], ["Ru", 13.31, -13.73, -2.17], ["Ru", 11.27, -14.95, -3.45], ["Ru", 10.77, -11.98, -6.83], ["Ru", 11.45, -12.28, -3.92], ["Ru", 11.85, -12.14, 0.08], ["Ru", 11.61, -11.81, 3.09], ["Ru", 11.83, -9.26, -1.16], ["Ru", 11.94, -8.87, 3.2], ["Ru", 16.25, -13.66, -4.51], ["Ru", 11.67, -5.84, -9.13], ["Ru", 12.45, -5.82, -6.32], ["Ru", 12.01, -6.82, -3.24], ["Ru", 11.83, -6.58, -0.22], ["Ru", 13.94, -4.28, 2.16], ["Ru", 11.72, -6.04, 2.65], ["Ru", 12.01, -5.91, 5.54], ["Ru", 11.77, -3.11, -6.26], ["Ru", 11.78, -2.6, -3.46], ["Ru", 11.58, -2.23, -0.55], ["Ru", 11.39, -0.47, 3.15], ["Ru", 15.52, -4.02, -8.61], ["Ru", 14.41, -11.5, -3.59], ["Ru", 14.78, -12.08, -0.63], ["Ru", 1.32, -13.6, 1.48], ["Ru", 14.66, -12.12, 2.44], ["Ru", 16.29, -6.86, -5.1], ["Ru", 14.49, -9.23, -5.53], ["Ru", 15.45, -8.77, -2.69], ["Ru", 14.59, -9.2, 1.95], ["Ru", 14.1, -8.98, 5.38], ["Ru", 14.82, -5.9, -2.96], ["Ru", 14.74, -5.71, -0.15], ["Ru", 1.29, -7.44, 1.26], ["Ru", 15.61, -6.55, 2.52], ["Ru", 1.88, -7.78, 3.98], ["Ru", 14.89, -6.18, 5.71], ["Ru", 14.89, -3.03, -6.06], ["Ru", 14.75, -3.0, -3.22], ["Ru", 14.49, -2.84, -0.35], ["Ru", 1.18, -1.46, -1.49], ["Ru", 14.53, 0.08, -0.31], ["Ru", 14.27, -0.19, 2.56]]}, "notes_on_the_results": {"doubts": ["Above about 300 µΩ·cm, localisation and the functionals' too small gaps matter, so the true value may be far higher.", "In the relaxation up to 42% of a cell's atoms on sites moved by over 0.6 Å, so the lattice has partly rebuilt itself, and the name says only how it began.", "A cell changed its shape by 5%, which a film's surroundings might not allow."]}, "run_times": ["relaxations with the learned potential PET-MAD, and not DFT, 4 runs (212 atoms): 35 to 872 s each on 4 vCPUs (AMD EPYC, Intel Xeon).", "PBEsol relaxation, in VASP, 7 runs (212 atoms): 320 to 4,990 s each on 32 vCPUs (AMD EPYC, Intel Xeon).", "r²SCAN single point with optical matrix elements, in VASP, 6 runs (212 atoms): 1,211 to 3,060 s each on 32 vCPUs (AMD EPYC).", "PBEsol single point with optical matrix elements, in VASP, 6 runs (212 atoms): 935 to 2,230 s each on 32 vCPUs (AMD EPYC).", "LDA single point with optical matrix elements, in VASP, 6 runs (212 atoms): 882 to 2,214 s each on 32 vCPUs (AMD EPYC)."]}